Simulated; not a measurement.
{"formula": "InPS4", "space_group": "I-4", "property": "Bader charges", "method": {"name": "r²SCAN, with Bader's analysis of the density", "program": "our DFT code", "known_error": "In our tests on over 100 crystals, our DFT code's and VASP's mean charges of an element differed by 0.01 e in the median, and by about 0.3 e at most, in perchlorates, where our DFT code's match a calculation with all the electrons."}, "notes": ["A Bader charge is not an oxidation state: in a salt it's usually smaller, and in an alloy it also counts how the atoms share the space.", "Our own script averages the atoms' charges, and gives any maximum of the density on a bond between two like atoms of a non-metal or metalloid to those atoms.", "The remaining notes are on the crystal's structure and ground state.", "The gap in r²SCAN is typically 20 to 30% too narrow, by our tests."], "caution": "The crystal's structure or ground state is in some doubt; see the notes after the results.", "structure": {"cell": {"a": 5.752, "c": 9.052}, "sites": [["In", "2a", 0, 0, 0], ["P", "2c", 0, 0.5, 0.25], ["S", "8g", 0.1952, 0.2685, 0.3693]], "relaxed_in": "r²SCAN", "starting_structure": "a measured one from the Crystallography Open Database"}, "values": {"mean_charges_e": {"In": 1.35, "P": 1.57, "S": -0.73}, "mean_basin_volumes_Å3": {"In": 18.8, "P": 10.2, "S": 30.2}}, "ground_state": {"method": "r²SCAN", "program": "our DFT code", "energy_above_hull_meV_per_atom": 0, "magnetic_order": "none"}, "notes_on_the_results": {"notes": ["The remaining notes are on the crystal's structure and ground state.", "Learned potentials relaxed some other structures of this formula and put them higher, and DFT didn't calculate them, so one may still be lower."]}, "run_times": {"this_property": ["Our DFT code, r²SCAN single point with Bader charges (6 atoms, 245 k-points): 12 s on 4 vCPUs (Intel Xeon)."]}}